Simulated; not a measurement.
{"formula": "Sr2CePuO6", "space_group": "P2_1/c", "property": "Bader charges", "method": {"name": "r²SCAN+U (U = 1 eV on Ce and 1 eV on Pu), with Bader's analysis of the density", "program": "our DFT code", "known_error": "In our tests on over 100 crystals, our DFT code's and VASP's mean charges of an element differed by 0.01 e in the median, and by about 0.3 e at most, in perchlorates, where our DFT code's match a calculation with all the electrons."}, "notes": ["A Bader charge is not an oxidation state: in a salt it's usually smaller, and in an alloy it also counts how the atoms share the space.", "Our own script averages the atoms' charges, and gives any maximum of the density on a bond between two like atoms of a non-metal or metalloid to those atoms.", "The values leave out spin–orbit coupling.", "The remaining notes are on the crystal's structure and ground state.", "In our tests on UO₂, CeO₂ and CeF₃, the gap in r²SCAN+U was about 1 to 3 eV too narrow (against the measured gaps in Chen and Kaltsoyannis, J. Phys. Chem. C 126, 11426, 2022; Lukens et al., Chemical Science, 2023; and Itoh et al., Journal of Luminescence, 2009).", "With spin–orbit coupling a gap in r²SCAN+U is usually too narrow, so it needn't be nearer the real one than the gap without.", "r²SCAN+U can choose the wrong magnetic order, or give one to a crystal that really has none."], "caution": "The crystal's structure or ground state is in some doubt; see the notes after the results.", "values": {"mean_charges_e": {"Sr": 1.61, "Ce": 2.35, "Pu": 2.41, "O": -1.33}, "mean_basin_volumes_Å3": {"Sr": 17.2, "Ce": 15.6, "Pu": 16.1, "O": 15.4}}, "structure": {"cell": {"a": 5.992, "b": 6.171, "c": 10.442, "beta": 124.81}, "sites": [["Sr", "4e", 0.2658, 0.0478, 0.7531], ["Ce", "2a", 0, 0, 0], ["Pu", "2d", 0.5, 0, 0.5], ["O", "4e", 0.1447, 0.0474, 0.2511], ["O", "4e", 0.2659, 0.7032, 0.0609], ["O", "4e", 0.3558, 0.201, 0.0534]], "relaxed_in": "r²SCAN+U (U = 1 eV on Ce and 1 eV on Pu)", "starting_structure": "a calculated one from the Alexandria database"}, "ground_state": {"method": "r²SCAN+U", "program": "our DFT code", "energy_above_hull_meV_per_atom": 26, "magnetic_order": "ferromagnetic", "kind_of_order_is_decided_in_this_method": false}, "notes_on_the_results": {"notes": ["The remaining notes are on the crystal's structure and ground state.", "The ground state's moments on plutonium are the spins alone, without the orbital moments that spin–orbit coupling brings. The real moments on plutonium, and their order, may be quite different, or they may vanish.", "The magnetic order is undecided, since the lowest states are too close to rank with confidence."]}, "run_times": {"this_property": ["Our DFT code, r²SCAN+U single point with Bader charges (20 atoms, 140 k-points, spin-polarised): 98 s on 16 vCPUs (Intel Xeon)."]}}